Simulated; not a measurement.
{"film": "amorphous silicon oxycarbide with 9% C and no H", "guest": "Ge", "method": "Plane-wave PAW DFT in our DFT code, at Γ, in fixed periodic cells with one added atom of the guest. Many starts were proposed by a learned potential, and r²SCAN found every structure here, with a cutoff of 330 eV, coarse grids and a held total spin. Energies are single points at those structures, with a free spin and the program's search for lower electronic states, in r²SCAN, r²SCAN+rVV10 and PBEsol at 570 eV, and in HSE06 and DD-PBE0 at 510 eV. (The cutoffs are smooth, and the program's warnings quote their upper ends, 10% higher.) Another method may prefer another site, spin or path than r²SCAN's. DD-PBE0 is PBE0 with 1/ε∞ of exact exchange, here 0.39. A full shell with a wide gap was tested for a magnetic state only in r²SCAN. There is no spin–orbit coupling, and no thermal or zero-point term. A cell's highest filled and lowest empty Kohn–Sham levels are given where they lie at the guest, shifted for its images, which can put them outside the gap.", "cells": "The film is modelled by 5 periodic cells, with no surface, which were chosen from 12 for a low energy and a wide gap. Each was built from chosen groups, with no dangling bond, by Wooten, Winer and Weaire's bond switching on our own rough springs, at a chosen 2.3 g/cm³, so its chemistry is assumed, and a deposited film has more defects. The learned potential PET-MAD-S 1.6 then relaxed each, with or without a brief anneal, and kept whichever of 50 or more local disturbances lowered it, and r²SCAN+rVV10 relaxed it to zero stress. This record uses 3 of them.", "check_against_measurements": "We found no measured energy of solution or charge level to check these against. Ten ions' bonds in silica, two silicate glasses and As₂Se₃ were a mean of 3.7% from those in X-ray absorption, and mostly too long, which missed our mark of 3%. The measured ions have compensating charges nearby, which these lack, and six are in a glass of another composition.", "known_errors": "Cells scatter by a median 0.14 eV, and in 10 trials another seed's first search moved the stablest energy by a mean of 0.15 eV (each about 6% of a typical one), and at worst by 0.65 eV. In cells four times as large, 9 energies at charge +1 moved by a mean of 0.02 eV (about 1%), 16 at +2 by 0.10 eV (2%), and 10 at higher charges by 0.25 eV (5%), and at worst by 0.53 eV. About a tenth of charged sites have a potential that is centred away from the guest, and can be further off. VASP's r²SCAN, at the same structures, differed from 21 energies of solution by a mean of 0.04 eV (1.5%). A search twice as hard found a site over 0.1 eV lower for 16 of 81 charges, and ended that much higher for 3. Real films have rarer and deeper sites, and other defects, than a few small cells do, and their density may differ.", "film_alone": {"atoms_in_a_cell": {"Si": 42, "C": 10, "O": 64}, "density_g_per_cm3": 2.38, "r²SCAN_permittivity_at_Γ_as_a_median_of_three_cells": {"static": 4.67, "optical": 2.57}, "gap_at_Γ_eV": {"r²SCAN": 5.34, "r²SCAN+rVV10": 5.29, "PBEsol": 4.69, "HSE06": 6.15, "DD-PBE0": 8.11}}, "definitions": "An energy of solution is that of moving one atom from its own crystal (diamond-type Ge, relaxed in each semilocal method on a dense mesh), or from the vacuum, to the lowest site found in a cell. Any electrons go to or from the middle of that method's gap. A real contact sets another Fermi level, and each eV higher adds the charge × 1 eV, so a negative energy needn't mean that the metal dissolves. A charge is the whole cell's, and needn't be the guest's oxidation state. Its images are corrected by Kumagai and Oba's scheme. Charges from 0 to +3 were tried. A learned potential relaxed over 100 starts in a cell, in its voids and its bonds, and at each charge r²SCAN relaxed the lowest few and some others. The guest replaces no atom, so a slow reaction with the film could end lower. A charge has values only if r²SCAN leaves no loose electron, hole or spin in the film in at least half of the cells, though the film's own bonds may take up or give a pair of electrons. A level under 0 or over the gap lies in a band. Two of the film's atoms count as bonded up to 0.33 Å over their covalent radii's sum, unless both are Si, Ge, B or P and they share two or more N, O or C neighbours. A bond is listed as broken or made only if their distance also changes by over 0.5 Å, and a metal's contacts with metals, Si or Ge aren't listed.", "stablest_charge_at_mid-gap": {"r²SCAN": "0", "r²SCAN+rVV10": "0", "PBEsol": "0", "HSE06": "0", "DD-PBE0": "0"}, "its_mean_energy_of_solution_eV": {"from_its_crystal": {"r²SCAN": 1.52, "r²SCAN+rVV10": 1.42, "PBEsol": 1.5}, "from_the_free_atom": {"r²SCAN": -2.36, "r²SCAN+rVV10": -2.64, "PBEsol": -2.65, "HSE06": -2.18, "DD-PBE0": -2.13}}, "references'_moments_μB": {"the_free_atom": 2.0}, "mean_charge_levels_over_the_valence_edge_eV": {"r²SCAN": {"+2/0": 1.98}, "r²SCAN+rVV10": {"+2/0": 1.95}, "PBEsol": {"+2/0": 1.77}, "HSE06": {"+2/0": 2.59}, "DD-PBE0": {"+2/0": 3.65}}, "methods_agree_on": {"the_stablest_charge": true, "the_sign_from_its_crystal": true, "the_sign_from_the_free_atom": true}, "by_charge": {"0": {"mean_from_its_crystal_eV": {"r²SCAN": 1.52, "r²SCAN+rVV10": 1.42, "PBEsol": 1.5}, "mean_from_the_free_atom_eV": {"r²SCAN": -2.36, "r²SCAN+rVV10": -2.64, "PBEsol": -2.65, "HSE06": -2.18, "DD-PBE0": -2.13}, "r²SCAN_lowest_sites": {"cell 1": {"from_its_crystal_eV": 1.41, "film's_bonds_changed": {"broken": {"Si–O": 1}}, "neighbours_Å": "O 1.82, Si 2.52", "guest's_Bader_charge_e": 0.89, "cell's_moment_μB": 0, "highest_filled_level": {"over_the_film's_valence_edge_eV": 1.68, "share_on_the_guest": 0.41}, "lowest_empty_level": {"over_the_film's_valence_edge_eV": 4.18, "share_on_the_guest": 0.63}, "atoms_within_3.6_Å_of_the_guest_xyz": "O 1.27 1.07 0.74; Si -1.47 0.21 2.03; O -1.13 1.80 -1.61; Si 2.08 0.85 2.13; O -1.09 -1.06 3.03; O -3.03 -0.07 1.67; Si -1.95 1.05 -2.82"}, "cell 2": {"from_its_crystal_eV": 1.79, "film's_bonds_changed": {"broken": {"Si–O": 1}}, "neighbours_Å": "O 1.78, Si 2.52", "guest's_Bader_charge_e": 0.93, "cell's_moment_μB": 0, "highest_filled_level": {"over_the_film's_valence_edge_eV": 1.43, "share_on_the_guest": 0.39}, "lowest_empty_level": {"over_the_film's_valence_edge_eV": 3.93, "share_on_the_guest": 0.64}, "atoms_within_3.6_Å_of_the_guest_xyz": "O -1.07 1.10 0.90; Si -0.92 -0.01 -2.34; O 1.41 2.20 -1.15; O 0.65 -0.29 -2.89; Si -2.30 2.08 0.53; O -2.12 2.73 -0.94"}}}, "+2": {"mean_from_its_crystal_eV": {"r²SCAN": 2.9, "r²SCAN+rVV10": 2.8, "PBEsol": 2.64}, "mean_from_the_free_atom_eV": {"r²SCAN": -0.98, "r²SCAN+rVV10": -1.25, "PBEsol": -1.51, "HSE06": -1.22, "DD-PBE0": -1.33}, "r²SCAN_lowest_sites": {"cell 1": {"from_its_crystal_eV": 3.13, "charge_correction_in_that_eV": 1.23, "film's_bonds_changed": {"broken": {"Si–O": 1}, "made": {"Si–O": 1}}, "neighbours_Å": "O 1.76, O 2.22, O 2.36", "guest's_Bader_charge_e": 1.44, "cell's_moment_μB": 0, "lowest_empty_level": {"over_the_film's_valence_edge_eV": 2.88, "share_on_the_guest": 0.63}, "atoms_within_3.6_Å_of_the_guest_xyz": "O 0.54 1.65 -0.30; O -0.04 0.15 2.22; O 2.09 -0.12 1.09; Si 1.46 -0.34 2.60; O 0.97 -1.37 -2.57; O -2.73 1.37 0.61; Si -0.13 3.11 -0.07; O 3.04 -1.49 -0.89"}, "cell 2": {"from_its_crystal_eV": 3.09, "charge_correction_in_that_eV": 1.04, "film's_bonds_changed": {"broken": {"Si–O": 2}, "made": {"Si–O": 1}}, "neighbours_Å": "O 1.74, O 2.11", "guest's_Bader_charge_e": 1.45, "cell's_moment_μB": 0, "lowest_empty_level": {"over_the_film's_valence_edge_eV": 1.85, "share_on_the_guest": 0.77}}, "cell 3": {"charge_correction_in_that_eV": 1.13, "film's_bonds_changed": {"broken": {"Si–O": 2}, "made": {"Si–O": 1}}, "neighbours_Å": "O 1.82, O 1.84", "guest's_Bader_charge_e": 1.43, "cell's_moment_μB": 0, "atoms_within_3.6_Å_of_the_guest_xyz": "O 0.22 0.53 -1.72; O 0.82 1.40 0.89; Si -0.46 1.68 -2.63; Si 2.17 2.21 0.72; O -2.04 1.20 -2.65; O 2.59 2.30 -0.81"}}}}, "charges_with_no_value": {"+1": "In r²SCAN much of the spin lies in the film, away from the guest, in most or all of the cells.", "+3": "In r²SCAN a hole lies in the film, or in a new bond between its anions, in most or all of the cells."}, "doubts": ["Some of these results are doubtful; see the notes after them."], "notes_on_the_results": {"doubts": ["No lower charge than the stablest was tried."]}, "run_times": ["the guest's starting places, by geometry alone, 3 runs: 23 to 25 s each on 4 vCPUs (Intel Xeon).", "relaxations with a learned potential, and not DFT, 24 runs (117 atoms): 4 to 25 s each on one shared H100.", "relaxations at each charge, in r²SCAN at the searches' cutoff, in our DFT code, 3 runs (117 atoms): 1,033 to 3,001 s each on 8 vCPUs (AMD EPYC, Intel Xeon).", "single points in r²SCAN, then r²SCAN+rVV10, then PBEsol, with the search for lower states, in our DFT code, 9 runs (116 to 117 atoms): 46 to 240 s each on 8 vCPUs (AMD EPYC, AMD EPYC 9755).", "single points in HSE06, then DD-PBE0, with the search for lower states, in our DFT code, 3 runs (116 atoms): 15 to 24 s each on one H200.", "single points in HSE06, then DD-PBE0, with the search for lower states, in our DFT code, 6 runs (117 atoms): 15 to 28 s each on one H100.", "relaxations of the film with the guest taken out, in r²SCAN at the searches' cutoff, in our DFT code, 3 runs (116 atoms): 135 to 294 s each on 4 vCPUs (AMD EPYC 9755).", "single points in r²SCAN, with the search for lower states, in our DFT code, 2 runs (116 atoms): 69 to 153 s each on 8 vCPUs (AMD EPYC 9755).", "the free atom in r²SCAN, in our DFT code (1 atoms): 193 s on 8 vCPUs (AMD EPYC).", "the free atom in r²SCAN+rVV10, in our DFT code (1 atoms): 156 s on 8 vCPUs (AMD EPYC).", "the free atom in PBEsol, in our DFT code (1 atoms): 48 s on 8 vCPUs (AMD EPYC).", "the free atom in HSE06, in our DFT code (1 atoms): 116 s on 8 vCPUs (AMD EPYC).", "the free atom in DD-PBE0, in our DFT code (1 atoms): 123 s on 8 vCPUs (AMD EPYC).", "the guest's own crystal, relaxed in r²SCAN, in our DFT code (2 atoms): 9 s on 8 vCPUs (AMD EPYC).", "the guest's own crystal, relaxed in r²SCAN+rVV10, in our DFT code (2 atoms): 16 s on 8 vCPUs (AMD EPYC).", "the guest's own crystal, relaxed in PBEsol, in our DFT code (2 atoms): 8 s on 8 vCPUs (AMD EPYC)."]}